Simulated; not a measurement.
{"formula": "Y2CuAl8", "space_group": "P4/mmm", "property": "relaxed structure and formation energy", "method": {"name": "r²SCAN", "program": "dft", "known_error": "On alloys and other crystals with few anions or none in our tests, it missed measured formation enthalpies by 0.05 eV per atom and volumes by 1.5% on average. Its competing phases and elements may have used any of our builds. Put on one zero, their energies agreed within 0.13 meV per atom in nine of ten, but about one magnetic run in fifty ended in another state."}, "notes": ["A learned potential took the relaxation's first steps, and DFT finished it. No distortion of lower symmetry was looked for, except any that an order of spins or orbitals brings, so the crystal may be unstable against one.", "The hull is built from a list of measured and predicted phases of these elements, in the same method. Most of those were relaxed by a learned potential and then loosely by DFT, which in a few left the potential's cell as it was.", "In our tests the cohesive energies of 22 transition metals missed by 0.4 eV per atom on average, and a compound carries its elements' errors in proportion.", "The states at the Fermi level are averaged over about 0.1 eV.", "A label such as Al1 counts that element's sites, in the structure's order.", "The formation energy is relative to hcp Y (ferromagnetic in r²SCAN, unlike the real metal; the moments lower that metal by about 40 meV per Y atom), fcc Cu and fcc Al.", "Our list of phases has no other structure of this formula, so none was compared."], "values": {"formation_energy_eV_per_atom": -0.347, "energy_above_hull_meV_per_atom": 51, "cohesive_energy_eV_per_atom": 4.06, "band_gap_eV": 0.0, "states_at_fermi_level_per_eV_per_atom": 0.33, "unenhanced_sommerfeld_coefficient_mJ_per_K2_per_mol_of_atoms": 0.78, "density_g_per_cm3": 3.78, "volume_Å3_per_atom": 18.25, "magnetic_order": "none", "dimensions_of_bonding": 3, "is_polar": false, "nearest_neighbours_Å": {"Cu–Al": 2.52, "Al–Al": 2.69, "Y–Al": 2.97}, "neighbours": {"Y": "12 Al (4 at 2.97, 4 at 2.99 and 4 at 3.02 Å)", "Cu": "8 Al at 2.52 Å [cube]", "Al1": "4 Y at 2.99 Å and 8 Al (4 at 3.02 and 4 at 3.04 Å) [cuboctahedron]", "Al2": "8 Al (4 at 2.92 and 4 at 3.04 Å) and 4 Y at 3.02 Å [cuboctahedron]", "Al3": "2 Cu at 2.52 Å, 7 Al (1 at 2.69, 2 at 2.92 and 4 at 3.02 Å) and 2 Y at 2.97 Å"}, "shortest_distances_of_other_pairs_Å": {"Y–Cu": 3.42}, "lowest_mixture_of_other_formulas": [{"formula": "YAl3", "space_group": "P6_3/mmc", "share_of_atoms": 0.636, "formation_energy_eV_per_atom": -0.468, "structure_is_from": "the Materials Project"}, {"formula": "YCu4Al8", "space_group": "I4/mmm", "share_of_atoms": 0.295, "formation_energy_eV_per_atom": -0.339, "structure_is_from": "the Materials Project"}, {"formula": "Al", "share_of_atoms": 0.068}], "energy_above_that_mixture_meV_per_atom": 51}, "structure": {"cell": {"a": 4.269, "c": 11.014}, "sites": [["Y", "2g", 0, 0, 0.3102], ["Cu", "1a", 0, 0, 0], ["Al", "2e", 0, 0.5, 0.5], ["Al", "2h", 0.5, 0.5, 0.303], ["Al", "4i", 0, 0.5, 0.1222]], "relaxed_in": "r²SCAN", "before_relaxation": {"source": "a calculated one from the Alexandria database", "space_group": "P4/mmm", "cell": {"a": 4.29, "c": 11.113}, "sites": [["Y", "2g", 0, 0, 0.311], ["Cu", "1a", 0, 0, 0], ["Al", "2e", 0, 0.5, 0.5], ["Al", "2h", 0.5, 0.5, 0.3019], ["Al", "4i", 0, 0.5, 0.1222]]}}, "notes_on_the_results": {"notes": ["The relaxed crystal is itself among the listed phases, one from Alexandria.", "No moments survive from a start with parallel spins."]}, "run_times": {"relaxation_and_ground_state": ["The learned potential PET-MAD, first guess at the structure, which DFT may not use (11 atoms): 10 s on 4 vCPUs (Intel Xeon).", "r²SCAN single point, 4 runs (11 atoms): from 7 s (192 k-points, light settings) to 14 s (432 k-points) on 4 vCPUs (AMD EPYC), summing to 42 s.", "r²SCAN relaxation (11 atoms, 196 k-points, 5 steps): 8 s on 16 vCPUs (AMD EPYC).", "r²SCAN single point with band energies (11 atoms, 256 k-points, bands at 121 k-points): 7 s on 16 vCPUs (AMD EPYC).", "Together these used 7.5 vCPU-minutes."]}}